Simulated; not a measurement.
{"step": "Pt(CH2CHCH2)* + O* → Pt(CH2CCH2)* + OH*", "face": "Pt(111)", "about": "Part of a network of reactions for the thermal atomic layer deposition of Pt on itself. The slab was cut from the crystal at rev-vdW-DF2's lattice (a = 3.954 Å), and is 6.8 Å thick, with its lowest 50% of atoms held. In rev-vdW-DF2's tests of this slab with Cl, CO and an adatom, a finer k-mesh than the energies' moved an energy of adsorption by up to 0.02 eV (1.5%), a wider cell (where the site was the same) by 0.03 eV (1.7%), and more held layers by 0.04 eV (2.7%), where the percentages are of those energies' mean size.", "method": "Plane-wave PAW DFT in our DFT code. rev-vdW-DF2 made the structures and vibrations, from starts that learned potentials proposed, and r²SCAN+rVV10, optB88-vdW and RPBE are single points on those structures. optB88-vdW is close kin to rev-vdW-DF2, so their agreement shows little, and RPBE has no dispersion, so it binds large fragments too weakly. A star marks what is adsorbed. Each fragment is alone in its cell on a clean face, where a film that grows is crowded and rough. Energies are electronic, with no zero-point energy unless they say so. The slab is Pt76, with its lowest 38 atoms held, in a cell of 1.29 nm² by 25 Å, with a dipole correction. Its k-mesh is 2×2 shifted for structures and 3×3 shifted for energies, which are extrapolated from a Gaussian smearing of 0.2 eV. Each energy had a search for lower electronic states. rev-vdW-DF2's also tested for a magnet, and the other methods have spin only where it found one. Wavenumbers are with the slab held still, so by the reduced mass the stretch of a bond to one of its atoms is too low, by up to about half where that atom is much the lighter. Reactants and products are each at their lowest found, and apart, from runs that aren't among those timed here. Atoms count as bonded within 1.22 times the sum of their covalent radii plus 0.1 Å, and hollows of different stacking aren't told apart.", "search": "The learned potential PET-MAD began 18 scans and 40 guesses with the bonds half made, and refined the lowest, which it also tried at 24 other places. Another learned potential climbed from 32 copies of the lowest tops. DFT tried 1 of the lowest paths, and a lower one may exist. Moves between sites and conformers are taken to be faster than the step. One calculator jumped between all these structures, which is the likely cause of any warning on its trajectory's energy.", "known_errors": ["Against 15 barriers of small molecules on Ru, Rh, Ir and NiAl, derived from measurements (three are those of functionals that match molecular beams, one of them RPBE), the mean absolute error was 0.41 eV (46% of the mean size) in rev-vdW-DF2, 0.50 (55%) in r²SCAN+rVV10, 0.35 (39%) in optB88-vdW and 0.16 (18%) in RPBE. On average rev-vdW-DF2 put the 7 from the gas 0.56 eV (77%) too low, the 5 splittings on the surface 0.29 eV (31%) too low and the 3 recombinations 0.28 eV (22%) too high. In rev-vdW-DF2, 29 differences between them of over 0.2 eV (0.87 on average) were 58% off, and 86% had the right sign. So rev-vdW-DF2 missed our pass mark (0.2 eV and 25%, with differences under 50% off and 85% right in sign). RPBE met it. Trends between faces are barely tested. No measured case had a halogen, a precursor or a large ligand, or was on Mo or a silicide.", "In all 26 whole reactions that were checked against tabulated enthalpies (of metal halides, carbonyls and RuO₄), all four methods put the way from the gaseous precursor to the film too far uphill, by a mean 1.6 to 1.9 eV a molecule (47% to 57% of the mean size). Their spread doesn't show this error, and how it's shared among the steps is unknown.", "A random 162 steps were searched again on PET-MAD alone, about three times as hard and from another seed. In rev-vdW-DF2 its top was over 0.1 eV lower (about 14% of a typical barrier) in 24, and that much higher in 11. Only 10 of the lower ones were converged saddles that lead to the products, and those were at most 0.5 eV lower.", "As a test of the program alone, VASP made r²SCAN+rVV10 single points on the same structures for 1099 steps of smaller fragments without spin. Its barriers differed from our DFT code's by a mean 0.004 eV (0.6% of their mean size), and by at most 0.03."], "outcome": "The top is a saddle that was converged on DFT's forces, with a negative curvature along its mode. DFT relaxations from its two sides gave the structures before and after it. Those could stop at 0.05 eV/Å, so either may be a shelf and no true minimum.", "top_above_the_reactants_eV": {"rev-vdW-DF2": 1.38, "r²SCAN+rVV10": 1.49, "optB88-vdW": 1.45, "RPBE": 1.62, "range": "0.24 eV, 16% of their mean size (0.11 eV without RPBE)"}, "reaction_energy_eV": {"rev-vdW-DF2": 0.3, "r²SCAN+rVV10": 0.32, "optB88-vdW": 0.35, "RPBE": 0.41, "range": "0.11 eV, 32% of their mean size (0.05 eV without RPBE)", "signs": "agree"}, "rates": {"about": "By transition-state theory, at kT/h over the highest in free energy of the top and the two sides, with no tunnelling, diffusion or count of equivalent paths. Where two fragments meet, a constant is per site, and is to be multiplied by both coverages. The adsorbate's atoms vibrate harmonically on a rigid slab, with imaginary modes and those under 50 cm⁻¹ raised to that, which understates the entropy of what is loosely bound.", "°C": [200, 300, 400], "forward": {"rev-vdW-DF2_zero_point_change_to_the_top_eV": -0.19, "rev-vdW-DF2_prefactor_over_the_top_at_300_°C_per_s": "4.0e+12", "log10_rate_constant_per_s": {"rev-vdW-DF2": [-0.2, 2.1, 3.7], "r²SCAN+rVV10": [-1.4, 1.1, 2.9], "optB88-vdW": [-0.9, 1.5, 3.2], "RPBE": [-2.7, 0.0, 1.9], "range": [2.5, 2.1, 1.8], "range_without_RPBE": [1.2, 1.0, 0.8]}}, "backward": {"rev-vdW-DF2_zero_point_change_to_the_top_eV": -0.14, "rev-vdW-DF2_prefactor_over_the_top_at_300_°C_per_s": "4.2e+12", "log10_rate_constant_per_s": {"rev-vdW-DF2": [2.6, 4.4, 5.6], "r²SCAN+rVV10": [1.6, 3.5, 4.9], "optB88-vdW": [2.4, 4.2, 5.5], "RPBE": [1.2, 3.2, 4.6], "range": [1.4, 1.2, 1.0], "range_without_RPBE": [1.0, 0.9, 0.7]}}}, "in_rev-vdW-DF2": {"apart": {"Pt(CH2CHCH2)*": "Pt to 3 Pt; C to 1 Pt", "O*": "O to 3 Pt", "Pt(CH2CCH2)*": "Pt to 3 Pt; C to 1 Pt (×2)", "OH*": "O to 2 Pt"}, "along_the_path": {"before": {"eV_against_the_top_on_the_structures_mesh": -0.65, "parting_C5–H6_Å": 1.1, "forming_H6–O10_Å": 2.6, "bonded": "Pt to 3 Pt; C to 1 Pt (×2); O to 3 Pt"}, "top": {"eV_against_the_top_on_the_structures_mesh": 0.0, "parting_C5–H6_Å": 1.33, "forming_H6–O10_Å": 1.3, "bonded": "Pt to 3 Pt; C to 1 Pt (×2); O to 2 Pt"}, "after": {"eV_against_the_top_on_the_structures_mesh": -0.93, "parting_C5–H6_Å": 2.36, "forming_H6–O10_Å": 0.98, "bonded": "Pt to 3 Pt; C to 1 Pt (×2); O to 2 Pt"}}, "at_the_top": {"bonds_to_the_slab_Å": {"Pt1–Pt(s)": [2.56, 2.57, 2.73], "C2–Pt(s)": [2.1], "C5–Pt(s)": [2.1], "O10–Pt(s)": [2.05, 2.06]}, "own_bonds_Å": {"C2–C5": 1.49, "C5–H6": 1.33, "Pt1–C7": 2.1, "C5–C7": 1.46}, "bader_charge_e": -0.5, "bader_charges_e": {"Pt1": 0.06, "C2": -0.07, "C5": -0.19, "C7": -0.08, "O10": -0.76}, "work_function_eV": {"clean": 5.95, "with_it": 5.3}, "d_band_centre_of_the_bonded_atoms_when_clean_eV": -2.18, "largest_move_of_a_slab_atom_Å": 0.18, "wavenumbers_cm-1": "1403i 70 82 129 150 187 250 322 335 390 435 496 529 594 662 705 886 958 991 1014 1060 1135 1178 1324 1377 1394 2897 2932 2994 2999", "structure_Å": "Pt1 0.00 0.00 1.98; C2 0.08 -3.62 2.11; H3 -0.81 -3.26 2.65; H4 0.40 -4.60 2.48; C5 1.19 -2.63 2.03; H6 2.31 -3.34 1.89; C7 1.17 -1.47 2.92; H8 0.65 -1.65 3.87; H9 2.15 -0.98 3.05; O10 3.14 -4.27 1.53; Pt(s) -0.96 -1.27 -0.03; Pt(s) -1.16 1.54 0.06; Pt(s) 1.53 0.53 0.00; Pt(s) -0.49 -4.03 0.13; Pt(s) 1.60 -2.21 0.02; Pt(s) 2.12 -5.25 0.05; Pt(s) 4.36 -3.49 0.08"}}, "run_times": ["a search for a fragment's poses with the learned potential PET-MAD (85 atoms): 400 s on 16 vCPUs (AMD EPYC).", "a search for a step's saddles with the learned potential PET-MAD (86 atoms): 524 s on 16 vCPUs (AMD EPYC).", "rev-vdW-DF2 search for a saddle and its ends in our DFT code, with the learned potential PET-MAD choosing the steps (86 atoms): 959 s on 16 vCPUs (AMD EPYC).", "rev-vdW-DF2 relaxation of a slab in our DFT code (76 atoms): 85 s on 16 vCPUs (Intel Xeon).", "rev-vdW-DF2 single point on a slab in our DFT code, with a search for lower electronic states, 3 runs (76 to 86 atoms): 26 to 1,968 s each on 16 vCPUs (AMD EPYC, Intel Xeon).", "r²SCAN+rVV10 single point on a slab in our DFT code, with a search for lower electronic states, 2 runs (76 to 86 atoms): 201 to 250 s each on 16 vCPUs (AMD EPYC).", "optB88-vdW single point on a slab in our DFT code, with a search for lower electronic states, 2 runs (76 to 86 atoms): 98 to 106 s each on 16 vCPUs (AMD EPYC).", "RPBE single point on a slab in our DFT code, with a search for lower electronic states, 2 runs (76 to 86 atoms): 88 to 90 s each on 16 vCPUs (AMD EPYC, Intel Xeon).", "searches for saddles and their ends with a learned potential, and not DFT (86 atoms): 16 s on one shared H100.", "rev-vdW-DF2 force constants of an adsorbate by finite differences in our DFT code, 2 runs (86 atoms): 958 to 1,827 s each on 16 vCPUs (AMD EPYC, Intel Xeon)."]}